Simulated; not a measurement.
{"formula": "Ba2H2O", "space_group": "Ibam", "property": "spin–orbit splittings at the band edges", "method": {"name": "r²SCAN with spin–orbit coupling", "program": "dft", "known_error": "In our tests on 11 semiconductors with no atom heavier than tellurium, r²SCAN's split-off energies were typically 5% under the measured ones (in Carrier and Wei, arXiv:cond-mat/0403409), while its gaps are usually too narrow, and its spin splittings have had only one test against measurement (Sakano et al., arXiv:1205.3005)."}, "notes": ["The bands, and so the gap, were made self-consistent with spin–orbit coupling, with no atom moved.", "The crystal has an inversion, which with time reversal keeps every level twofold, so no band's spins are split.", "Coordinates of k are in the reciprocal axes of the conventional cell.", "The remaining notes are on the crystal's structure and ground state.", "The gap in r²SCAN+rVV10 is typically 20 to 30% too narrow, by our tests."], "structure": {"cell": {"a": 6.868, "b": 10.405, "c": 6.62}, "sites": [["Ba", "8j", 0.1859, 0.1343, 0], ["O", "4a", 0, 0, 0.25], ["H", "8g", 0, 0.3119, 0.25]], "relaxed_in": "r²SCAN+rVV10", "starting_structure": "a calculated one from the Alexandria database"}, "values": {"r²SCAN_gap_without_the_coupling_eV": 2.81, "r²SCAN_gap_with_the_coupling_eV": 2.8, "valence_top_at": "Γ", "conduction_bottom_at": "zone-boundary point k = (0, 1, 0)", "valence_spin_splitting_meV": 0, "valence_spin_splitting_coefficient_α_eV_Å": 0, "conduction_spin_splitting_meV": 0, "conduction_spin_splitting_coefficient_α_eV_Å": 0}, "ground_state": {"method": "r²SCAN+rVV10", "program": "dft", "energy_above_hull_meV_per_atom": 81, "magnetic_order": "none"}, "notes_on_the_results": {"notes": ["Without the coupling, neither edge is a threefold level that lies clear of the other bands, so no split-off energy is given."]}, "run_times": {"this_property": ["r²SCAN single point, 2 runs (10 atoms): 8 s (48 k-points) and 15 s (180 k-points) on 4 vCPUs (Intel Xeon).", "r²SCAN single point with band energies, 2 runs (10 atoms, 48 k-points): 9 s (bands at 14 k-points) and 20 s (bands at 65 k-points) on 4 vCPUs (Intel Xeon).", "r²SCAN+SOC single point with band energies (10 atoms, 48 k-points, with a search for the band edges over many further k-points): 14 s on 16 vCPUs (Intel Xeon).", "Together these used 7.2 vCPU-minutes."]}}